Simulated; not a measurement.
{"formula": "HfZrTiNiPd3As4", "space_group": "Pm", "property": "band gap", "method": {"name": "HSE06, without phonons or spin–orbit coupling, but for the values that name the coupling", "program": "dft", "known_error": "In our tests HSE06 closed several narrow gaps, of up to 0.3 eV, and an optical one of 0.75 eV. A zero can also be false where the real crystal has a lower symmetry."}, "values": {"band_gap_eV": 0.0, "band_gap_with_spin_orbit_eV": 0.0}, "structure": {"cell": {"a": 6.468, "b": 3.841, "c": 7.567, "beta": 90.19}, "sites": [["Hf", "1a", 0, 0, 0], ["Zr", "1b", 0.0823, 0.5, 0.3827], ["Ti", "1b", 0.5795, 0.5, 0.5064], ["Ni", "1a", 0.9123, 0, 0.6357], ["Pd", "1a", 0.3988, 0, 0.251], ["Pd", "1b", 0.1726, 0.5, 0.7516], ["Pd", "1b", 0.6954, 0.5, 0.1156], ["As", "1a", 0.3144, 0, 0.5762], ["As", "1a", 0.7899, 0, 0.3353], ["As", "1b", 0.2938, 0.5, 0.062], ["As", "1b", 0.7726, 0.5, 0.7922]], "relaxed_in": "r²SCAN", "starting_structure": "a calculated one from the Open Quantum Materials Database"}, "ground_state": {"method": "r²SCAN", "program": "dft", "energy_above_hull_meV_per_atom": 17, "band_gap_eV": 0.0, "band_gap_with_spin_orbit_eV": 0.0, "magnetic_order": "none"}, "notes_on_the_results": {"notes": ["The valence and conduction bands overlap, by at least 0.27 eV.", "When HSE06 is made self-consistent with spin–orbit coupling, any gap is still under 0.05 eV."]}, "run_times": {"this_property": ["HSE06 single point with band energies (11 atoms, 105 k-points, bands at 15 k-points): 60 s on 16 vCPUs (AMD EPYC).", "HSE06+SOC single point with band energies (11 atoms, 105 k-points, bands at 2 k-points): 4.6 min on 32 vCPUs (AMD EPYC).", "Together these used 2.7 vCPU-hours."]}}